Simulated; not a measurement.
{"formula": "TiRhIr6", "space_group": "Fm-3m", "property": "electric field gradients and quadrupole couplings", "method": {"name": "r²SCAN", "program": "dft", "known_error": "These runs use's own PAW data, which differ from the ground state's."}, "notes": ["The gradients are for atoms at rest. Vzz is the tensor's principal value of largest size. A coupling is the size of eQVzz/h, for the isotope's tabulated quadrupole moment Q (Stone, IAEA, INDC(NDS)-0833, 2021).", "Spin–orbit coupling is left out, which can move the gradients at and beside Ir. In our tests it moved some heavy elements' by next to nothing, and Bi's in Bi₂Se₃ by over half."], "structure": {"cell": {"a": 7.685}, "sites": [["Ti", "4a", 0, 0, 0], ["Rh", "4b", 0.5, 0.5, 0.5], ["Ir", "24d", 0, 0.25, 0.25]], "relaxed_in": "r²SCAN", "starting_structure": "a calculated one from the Open Quantum Materials Database"}, "values": {"sites": {"Ti": {"Vzz_1e21_V_per_m2": 0.0}, "Rh": {"Vzz_1e21_V_per_m2": 0.0}, "Ir": {"Vzz_1e21_V_per_m2": 8.02, "asymmetry": 0.15, "Vzz_axis": "along ⟨110⟩ (towards a neighbouring Rh)", "isotope": "191Ir", "quadrupole_coupling_size_MHz": 158, "highest_NQR_line_MHz": 79.4}}}, "ground_state": {"method": "r²SCAN", "program": "dft", "energy_above_hull_meV_per_atom": 9, "magnetic_order": "none"}, "notes_on_the_results": {"notes": ["By Löwdin's projections in the DFT code, Ir's d orbitals hold 7.89 electrons, and dxy + dx²−y² − (dxz + dyz)/2 − dz² is +0.09, with z along the axis of Vzz. These counts move charge from anions to cations, so they compare only between sites with like neighbours, and to about 0.03 electron. A positive imbalance makes Vzz more positive, but uneven p orbitals, which aren't counted, often outweigh it.", "The gradient at Ir is less sure than the known error says."]}, "run_times": {"this_property": ["r²SCAN single point with electric field gradients (8 atoms, 15×15×15 k-mesh): 32 s on 4 vCPUs (Intel Xeon).", "r²SCAN single point with electric field gradients on a coarser k-mesh as a check (8 atoms, 12×12×12 k-mesh): 16 s on 4 vCPUs (Intel Xeon).", "r²SCAN single point (8 atoms, 9×9×9 k-mesh): 11 s on 4 vCPUs (AMD EPYC).", "Together these used 3.9 vCPU-minutes."]}}